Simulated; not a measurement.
{"film": "silicon-rich hydrogenated amorphous silicon nitride (SiN:H) with 13% H", "guest": "Ta", "method": "Plane-wave PAW DFT in our DFT code, at Γ, in fixed periodic cells with one added atom of the guest. Many starts were proposed by a learned potential, and r²SCAN found every structure here, with a cutoff of 330 eV, coarse grids and a held total spin. Energies are single points at those structures, with a free spin and the program's search for lower electronic states, in r²SCAN, r²SCAN+rVV10 and PBEsol at 570 eV, and in HSE06 and DD-PBE0 at 510 eV. (The cutoffs are smooth, and the program's warnings quote their upper ends, 10% higher.) Another method may prefer another site, spin or path than r²SCAN's. DD-PBE0 is PBE0 with 1/ε∞ of exact exchange, here 0.25. A full shell with a wide gap was tested for a magnetic state only in r²SCAN. There is no spin–orbit coupling, and no thermal or zero-point term. A cell's highest filled and lowest empty Kohn–Sham levels are given where they lie at the guest, shifted for its images, which can put them outside the gap.", "cells": "The film is modelled by 5 periodic cells, with no surface, which were chosen from 12 for a low energy and a wide gap. Each was built from chosen groups, with no dangling bond, by Wooten, Winer and Weaire's bond switching on our own rough springs, at a chosen 2.6 g/cm³, so its chemistry is assumed, and a deposited film has more defects. The learned potential PET-MAD-S 1.6 then relaxed each, with or without a brief anneal, and kept whichever of 50 or more local disturbances lowered it, and r²SCAN+rVV10 relaxed it to zero stress. This record uses 2 of them.", "check_against_measurements": "We found no measured energy of solution or charge level to check these against. Ten ions' bonds in silica, two silicate glasses and As₂Se₃ were a mean of 3.7% from those in X-ray absorption, and mostly too long, which missed our mark of 3%. The measured ions have compensating charges nearby, which these lack, and six are in a glass of another composition.", "known_errors": "Cells scatter by a median 0.14 eV, and in 10 trials another seed's first search moved the stablest energy by a mean of 0.15 eV (each about 6% of a typical one), and at worst by 0.65 eV. In cells four times as large, 9 energies at charge +1 moved by a mean of 0.02 eV (about 1%), 16 at +2 by 0.10 eV (2%), and 10 at higher charges by 0.25 eV (5%), and at worst by 0.53 eV. About a tenth of charged sites have a potential that is centred away from the guest, and can be further off. VASP's r²SCAN, at the same structures, differed from 21 energies of solution by a mean of 0.04 eV (1.5%). A search twice as hard found a site over 0.1 eV lower for 16 of 81 charges, and ended that much higher for 3. Real films have rarer and deeper sites, and other defects, than a few small cells do, and their density may differ.", "film_alone": {"atoms_in_a_cell": {"Si": 52, "N": 56, "H": 16}, "density_g_per_cm3": 2.63, "r²SCAN_permittivity_at_Γ_as_a_median_of_three_cells": {"static": 7.06, "optical": 4.07}, "gap_at_Γ_eV": {"r²SCAN": 2.62, "r²SCAN+rVV10": 2.59, "PBEsol": 2.21, "HSE06": 3.29, "DD-PBE0": 4.03}, "flaws_summed_over_these_cells": {"Si with 3 bonds": 2}}, "definitions": "An energy of solution is that of moving one atom from its own crystal (bcc Ta, relaxed in each semilocal method on a dense mesh), or from the vacuum, to the lowest site found in a cell. Any electrons go to or from the middle of that method's gap. A real contact sets another Fermi level, and each eV higher adds the charge × 1 eV, so a negative energy needn't mean that the metal dissolves. A charge is the whole cell's, and needn't be the guest's oxidation state. Its images are corrected by Kumagai and Oba's scheme. Charges from 0 to +4 were tried. A learned potential relaxed over 100 starts in a cell, in its voids and its bonds, and at each charge r²SCAN relaxed the lowest few and some others. The guest replaces no atom, so a slow reaction with the film could end lower. A charge has values only if r²SCAN leaves no loose electron, hole or spin in the film in at least half of the cells, though the film's own bonds may take up or give a pair of electrons. A level under 0 or over the gap lies in a band. Two of the film's atoms count as bonded up to 0.33 Å over their covalent radii's sum, unless both are Si, Ge, B or P and they share two or more N, O or C neighbours. A bond is listed as broken or made only if their distance also changes by over 0.5 Å, and a metal's contacts with metals, Si or Ge aren't listed.", "stablest_charge_at_mid-gap": {"r²SCAN": "0", "r²SCAN+rVV10": "0", "PBEsol": "0", "HSE06": "0", "DD-PBE0": "0"}, "its_mean_energy_of_solution_eV": {"from_its_crystal": {"r²SCAN": 1.52, "r²SCAN+rVV10": 1.4, "PBEsol": 1.65}, "from_the_free_atom": {"r²SCAN": -6.4, "r²SCAN+rVV10": -6.9, "PBEsol": -7.28, "HSE06": -5.92, "DD-PBE0": -5.93}}, "references'_moments_μB": {"the_free_atom": 3.0}, "mean_charge_levels_over_the_valence_edge_eV": {"r²SCAN": {"+4/+3": -0.83, "+3/+2": -0.58, "+2/+1": -0.24, "+1/0": 0.98}, "r²SCAN+rVV10": {"+4/+3": -0.84, "+3/+2": -0.58, "+2/+1": -0.23, "+1/0": 0.96}, "PBEsol": {"+4/+3": -0.83, "+3/+1": -0.4, "+1/0": 0.9}, "HSE06": {"+4/+3": -0.51, "+3/+2": 0.01, "+2/+1": 0.06, "+1/0": 1.49}, "DD-PBE0": {"+4/+3": -0.15, "+3/+2": 0.38, "+2/+1": 0.42, "+1/0": 1.86}}, "methods_agree_on": {"the_stablest_charge": true, "the_sign_from_its_crystal": true, "the_sign_from_the_free_atom": true}, "by_charge": {"0": {"mean_from_its_crystal_eV": {"r²SCAN": 1.52, "r²SCAN+rVV10": 1.4, "PBEsol": 1.65}, "mean_from_the_free_atom_eV": {"r²SCAN": -6.4, "r²SCAN+rVV10": -6.9, "PBEsol": -7.28, "HSE06": -5.92, "DD-PBE0": -5.93}, "r²SCAN_lowest_sites": {"cell 1": {"from_its_crystal_eV": 1.61, "film's_bonds_changed": {"broken": {"Si–H": 1, "Si–Si": 1, "Si–N": 3}, "made": {"Si–Si": 1, "Si–H": 1}}, "neighbours_Å": "N 2.00, N 2.00, N 2.01, Si 2.60, Si 2.68, N 2.88, N 2.98", "cell's_moment_μB": 1.0, "guest's_Hirshfeld_moment_μB": 0.08, "highest_filled_level": {"over_the_film's_valence_edge_eV": 0.48, "share_on_the_guest": 0.06}, "lowest_empty_level": {"over_the_film's_valence_edge_eV": 1.74, "share_on_the_guest": 0.23}, "atoms_within_3.6_Å_of_the_guest_xyz": "N 1.65 -0.91 -0.67; N -0.94 -1.09 1.39; N -0.31 1.18 -1.60; Si 0.21 2.37 1.06; Si -1.48 -1.41 -1.73; H -0.29 2.20 -1.55; N -2.82 0.50 0.28; N 1.73 -1.35 2.03; Si -2.60 -1.18 0.91; Si 0.16 -2.17 2.10; Si 2.62 -1.68 0.58; Si -0.03 0.57 -3.16; Si 2.20 -0.99 -2.33; N -0.77 -0.99 -3.24"}, "cell 2": {"from_its_crystal_eV": 1.43, "film's_bonds_changed": {"broken": {"Si–N": 2, "Si–H": 2}, "made": {"Si–Si": 1, "Si–H": 1}}, "neighbours_Å": "H 1.74, N 2.14, N 2.17, N 2.28, Si 2.44, Si 2.65, Si 3.22", "cell's_moment_μB": 1.0, "guest's_Hirshfeld_moment_μB": 0.58, "highest_filled_level": {"over_the_film's_valence_edge_eV": 0.5, "share_on_the_guest": 0.37}, "lowest_empty_level": {"over_the_film's_valence_edge_eV": 1.75, "share_on_the_guest": 0.38}, "atoms_within_3.6_Å_of_the_guest_xyz": "H -0.79 1.45 0.53; N 1.59 1.13 -0.89; N -0.70 -1.21 1.66; N 2.04 -0.87 0.54; Si -1.00 0.67 -2.12; Si -2.64 -0.12 -0.23; Si 2.58 -0.23 -0.99; Si -0.12 -0.07 2.81; H 2.03 -1.87 0.69; Si 2.16 0.07 2.04; N -0.18 -2.84 -1.25; Si 0.43 -1.87 -2.59; N 2.01 -1.47 -2.06; N -0.83 -0.76 -3.07; N -2.81 -1.88 -0.56; N -1.12 1.34 3.03"}}}, "+1": {"mean_from_its_crystal_eV": {"r²SCAN": 1.85, "r²SCAN+rVV10": 1.74, "PBEsol": 1.86}, "mean_from_the_free_atom_eV": {"r²SCAN": -6.07, "r²SCAN+rVV10": -6.57, "PBEsol": -7.08, "HSE06": -5.77, "DD-PBE0": -5.78}, "r²SCAN_lowest_sites": {"cell 1": {"from_its_crystal_eV": 1.79, "charge_correction_in_that_eV": 0.18, "film's_bonds_changed": {"broken": {"Si–H": 1, "Si–Si": 1, "Si–N": 4}, "made": {"Si–Si": 1, "Si–N": 1, "Si–H": 1}}, "neighbours_Å": "N 2.00, N 2.00, N 2.02, Si 2.66, Si 2.76, N 2.77", "cell's_moment_μB": 0, "atoms_within_3.6_Å_of_the_guest_xyz": "N -0.19 1.18 -1.60; N -0.87 -1.16 1.39; N 1.72 -0.86 -0.63; Si -1.38 -1.47 -1.74; H -0.24 2.19 -1.56; Si -0.46 2.46 1.15; N -2.73 0.34 0.23; Si -2.52 -1.30 0.89; Si 0.25 -2.22 2.10; N 1.82 -1.41 2.06; Si 0.08 0.55 -3.15; Si 2.68 -1.70 0.59; Si 2.29 -1.01 -2.28; N -0.66 -1.01 -3.23"}, "cell 2": {"from_its_crystal_eV": 1.9, "charge_correction_in_that_eV": 0.25, "film's_bonds_changed": {"broken": {"Si–Si": 1, "Si–N": 1, "Si–H": 3}, "made": {"Si–H": 1, "Si–Si": 1}}, "neighbours_Å": "H 1.76, H 1.76, H 1.97, N 2.00, Si 2.55, N 2.63, Si 2.69, N 2.79", "cell's_moment_μB": 0, "lowest_empty_level": {"over_the_film's_valence_edge_eV": 1.41, "share_on_the_guest": 0.29}, "atoms_within_3.6_Å_of_the_guest_xyz": "H -1.38 0.39 -1.02; H -0.57 1.24 1.11; H 0.44 1.77 -0.74; N 1.87 -0.67 -0.27; Si -0.04 -0.65 2.46; N 0.60 -0.21 -2.55; Si -1.41 -2.22 -0.58; N 1.52 0.25 2.33; Si 0.98 1.50 -2.19; Si 1.86 -1.36 -1.87; Si 2.59 -0.72 1.34; H -3.02 -0.17 1.46"}}}, "+2": {"mean_from_its_crystal_eV": {"r²SCAN": 3.4, "r²SCAN+rVV10": 3.26, "PBEsol": 3.38}, "mean_from_the_free_atom_eV": {"r²SCAN": -4.52, "r²SCAN+rVV10": -5.04, "PBEsol": -5.56, "HSE06": -4.18, "DD-PBE0": -4.18}, "r²SCAN_lowest_sites": {"cell 1": {"from_its_crystal_eV": 3.28, "charge_correction_in_that_eV": 0.64, "film's_bonds_changed": {"broken": {"Si–H": 1, "Si–Si": 1, "Si–N": 4}, "made": {"Si–Si": 1, "Si–N": 1, "Si–H": 1}}, "neighbours_Å": "N 2.00, N 2.01, N 2.02, Si 2.66, Si 2.75, N 2.77", "cell's_moment_μB": 1.0, "atoms_within_3.6_Å_of_the_guest_xyz": "N -0.22 1.16 -1.61; N -0.87 -1.16 1.38; N 1.71 -0.86 -0.64; Si -1.39 -1.47 -1.73; H -0.22 2.17 -1.57; Si -0.47 2.47 1.12; N -2.74 0.34 0.22; Si -2.53 -1.30 0.87; Si 0.24 -2.24 2.07; N 1.80 -1.43 2.04; Si 0.07 0.53 -3.16; Si 2.68 -1.72 0.57; Si 2.28 -1.02 -2.29; N -0.67 -1.04 -3.23"}, "cell 2": {"from_its_crystal_eV": 3.52, "charge_correction_in_that_eV": 0.95, "film's_bonds_changed": {"broken": {"Si–H": 1, "N–H": 1}, "made": {"Si–H": 1}}, "neighbours_Å": "H 1.75, H 1.90, N 1.98, N 2.19, N 2.39, N 2.51, N 2.85", "cell's_moment_μB": 1.0, "guest's_Hirshfeld_moment_μB": 0.78, "highest_filled_level": {"over_the_film's_valence_edge_eV": -0.79, "share_on_the_guest": 0.43}, "lowest_empty_level": {"over_the_film's_valence_edge_eV": 1.01, "share_on_the_guest": 0.39}, "atoms_within_3.6_Å_of_the_guest_xyz": "H -1.15 -1.31 -0.08; H 0.72 -1.76 -0.04; N -0.87 0.93 1.51; N -1.77 0.97 -0.84; N 2.04 0.55 -1.11; N 0.28 -0.81 -2.36; H -2.56 0.31 -0.85; Si -1.89 2.01 0.61; N 2.03 1.03 1.72; Si 0.95 -2.21 -1.53; Si 2.41 1.82 0.12; Si 1.20 0.65 -2.74; N 0.13 2.03 -2.55; Si -1.61 1.69 -2.44; Si -1.10 0.67 3.19; H 2.20 -2.64 0.76; Si 3.33 -0.63 -1.03; Si 0.75 3.47 -0.02; N -1.02 3.44 0.20"}}}, "+3": {"mean_from_its_crystal_eV": {"r²SCAN": 5.28, "r²SCAN+rVV10": 5.13, "PBEsol": 4.86}, "mean_from_the_free_atom_eV": {"r²SCAN": -2.64, "r²SCAN+rVV10": -3.17, "PBEsol": -4.07, "HSE06": -2.55, "DD-PBE0": -2.55}, "r²SCAN_lowest_sites": {"cell 1": {"from_its_crystal_eV": 5.87, "charge_correction_in_that_eV": 2.15, "film's_bonds_changed": "none", "neighbours_Å": "H 1.89, H 2.06, N 2.28, N 2.29, N 2.31, N 2.35, N 2.90", "cell's_moment_μB": 2.0, "guest's_Hirshfeld_moment_μB": 1.47, "lowest_empty_level": {"over_the_film's_valence_edge_eV": 0.15, "share_on_the_guest": 0.48}, "atoms_within_3.6_Å_of_the_guest_xyz": "H 1.23 -1.05 -0.97; H 0.81 0.89 -1.67; N 0.72 2.12 0.46; N -2.26 0.21 -0.36; N -0.59 -0.31 2.21; N 1.86 -0.10 1.43; Si 0.91 -1.18 2.49; N -0.77 -2.74 -0.58; Si 1.39 2.30 -1.20; Si 0.79 -2.56 -1.25; H 2.74 -0.51 1.10; Si 1.90 1.66 1.75; Si -2.34 1.94 -0.73; Si -0.92 2.92 0.74; N 0.93 -2.67 1.64; Si -2.94 -0.72 -1.68; Si -0.53 1.29 3.17; Si -0.55 -3.37 1.06"}, "cell 2": {"from_its_crystal_eV": 4.7, "charge_correction_in_that_eV": 1.93, "film's_bonds_changed": {"broken": {"Si–N": 2, "Si–H": 1}, "made": {"Si–Si": 2}}, "neighbours_Å": "H 1.76, N 2.03, N 2.03, N 2.25, N 2.29, N 2.31, N 2.44", "cell's_moment_μB": 0, "lowest_empty_level": {"over_the_film's_valence_edge_eV": 0.27, "share_on_the_guest": 0.42}, "atoms_within_3.6_Å_of_the_guest_xyz": "H -1.06 1.38 0.31; N 1.57 -0.93 0.88; N -0.91 -1.70 -0.66; N 1.20 1.84 -0.47; N -0.19 0.48 -2.24; N -1.32 -0.63 1.79; N 0.70 1.14 2.04; Si -1.22 -2.24 0.96; Si 0.68 2.64 1.03; Si 0.59 2.07 -2.10; H -2.67 0.59 -1.26; Si 2.28 0.22 1.96; Si 2.41 -1.85 -0.33; Si -0.54 0.42 3.07; Si -1.96 0.39 -2.54; Si -1.05 -2.41 -2.30; Si 3.06 1.74 -0.44; Si 0.72 -0.55 -3.45"}}}, "+4": {"mean_from_its_crystal_eV": {"r²SCAN": 7.42, "r²SCAN+rVV10": 7.26, "PBEsol": 6.8}, "mean_from_the_free_atom_eV": {"r²SCAN": -0.49, "r²SCAN+rVV10": -1.04, "PBEsol": -2.13, "HSE06": -0.4, "DD-PBE0": -0.39}, "r²SCAN_lowest_sites": {"cell 1": {"from_its_crystal_eV": 8.05, "charge_correction_in_that_eV": 3.52, "film's_bonds_changed": {"made": {"Si–N": 1}}, "neighbours_Å": "H 1.75, H 1.99, N 2.15, N 2.21, N 2.26, N 2.30, N 2.65", "cell's_moment_μB": 1.0, "guest's_Hirshfeld_moment_μB": 0.79, "lowest_empty_level": {"over_the_film's_valence_edge_eV": -0.58, "share_on_the_guest": 0.52}, "atoms_within_3.6_Å_of_the_guest_xyz": "H 1.37 -0.95 -0.56; H -0.82 0.28 1.79; N -2.15 -0.09 -0.15; N 1.16 -0.97 1.61; N 0.92 0.90 -1.85; N -0.69 2.20 0.01; H -2.38 -0.39 -1.11; N -0.22 -2.64 -0.19; Si 1.91 -0.69 -2.03; Si -0.21 -0.76 2.81; Si 0.06 2.45 -1.61; Si -2.40 1.73 0.04; Si 1.08 -2.65 1.04; Si 2.86 -0.30 1.91; Si -0.06 3.30 1.43"}, "cell 2": {"from_its_crystal_eV": 6.8, "charge_correction_in_that_eV": 2.94, "film's_bonds_changed": {"broken": {"Si–N": 2, "Si–H": 1}, "made": {"Si–Si": 2}}, "neighbours_Å": "H 1.77, N 2.03, N 2.04, N 2.25, N 2.29, N 2.29, N 2.45", "cell's_moment_μB": 1.0, "atoms_within_3.6_Å_of_the_guest_xyz": "H -1.04 1.39 0.31; N 1.58 -0.93 0.88; N -0.90 -1.70 -0.67; N 1.21 1.83 -0.47; N -0.18 0.48 -2.24; N -1.32 -0.62 1.77; N 0.70 1.15 2.05; Si -1.23 -2.24 0.95; Si 0.68 2.63 1.03; H -2.66 0.59 -1.25; Si 0.60 2.06 -2.09; Si 2.27 0.22 1.96; Si 2.41 -1.85 -0.34; Si -0.55 0.42 3.07; Si -1.95 0.39 -2.53; Si -1.05 -2.40 -2.30; Si 3.07 1.74 -0.42; Si 0.72 -0.54 -3.46"}}}}, "doubts": ["Some of these results are doubtful; see the notes after them."], "notes_on_the_results": {"doubts": ["No lower charge than the stablest was tried.", "At charge 0 in cell 2, the guest binds to or undoes a flaw of the cell's own (Si with 3 bonds), which may hold some of the charge, and may be rarer in a real film.", "At charge +2 in cell 1, in r²SCAN, r²SCAN+rVV10, PBEsol, HSE06 and DD-PBE0, a hole lies in the film, or in a new bond between its anions.", "At charge +4 in cell 2, in r²SCAN, r²SCAN+rVV10, PBEsol, HSE06 and DD-PBE0, a hole lies in the film, or in a new bond between its anions."]}, "run_times": ["the guest's starting places, by geometry alone, 2 runs: 11 s each on 4 vCPUs (AMD EPYC 9755).", "relaxations with a learned potential, and not DFT, 20 runs (125 atoms): 5 to 33 s each on one shared H100.", "relaxations at each charge, in r²SCAN at the searches' cutoff, in our DFT code, 2 runs (125 atoms): 241 to 244 s each on one H100.", "relaxations at each charge, in r²SCAN at the searches' cutoff, in our DFT code, 2 runs (125 atoms): 2,149 to 2,288 s each on 4 vCPUs (AMD EPYC 9755).", "single points in r²SCAN, then r²SCAN+rVV10, then PBEsol, with the search for lower states, in our DFT code, 12 runs (124 to 125 atoms): 68 to 321 s each on 8 vCPUs (AMD EPYC, AMD EPYC 9755, Intel Xeon).", "single points in HSE06, then DD-PBE0, with the search for lower states, in our DFT code, 2 runs (124 atoms): 13 to 14 s each on one H200.", "single points in HSE06, then DD-PBE0, with the search for lower states, in our DFT code, 8 runs (125 atoms): 22 to 42 s each on one H100.", "relaxations of the film with the guest taken out, in r²SCAN at the searches' cutoff, in our DFT code, 2 runs (124 atoms): 458 to 574 s each on 4 vCPUs (AMD EPYC 9755).", "single points in r²SCAN, with the search for lower states, in our DFT code, 2 runs (124 atoms): 145 to 234 s each on 8 vCPUs (AMD EPYC 9755).", "single points in HSE06, then DD-PBE0, with the search for lower states, in our DFT code, 2 runs (125 atoms): 617 to 686 s each on 16 vCPUs (Intel Xeon 6975P-C).", "the free atom in r²SCAN, in our DFT code (1 atoms): 185 s on 8 vCPUs (Intel Xeon).", "the free atom in r²SCAN+rVV10, in our DFT code (1 atoms): 312 s on 8 vCPUs (Intel Xeon).", "the free atom in PBEsol, in our DFT code (1 atoms): 91 s on 8 vCPUs (AMD EPYC).", "the free atom in HSE06, in our DFT code (1 atoms): 146 s on 8 vCPUs (AMD EPYC).", "the free atom in DD-PBE0, in our DFT code (1 atoms): 145 s on 8 vCPUs (AMD EPYC).", "the guest's own crystal, relaxed in r²SCAN, in our DFT code (1 atoms): 25 s on 8 vCPUs (Intel Xeon).", "the guest's own crystal, relaxed in r²SCAN+rVV10, in our DFT code (1 atoms): 25 s on 8 vCPUs (Intel Xeon).", "the guest's own crystal, relaxed in PBEsol, in our DFT code (1 atoms): 19 s on 8 vCPUs (AMD EPYC)."]}